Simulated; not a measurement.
{"formula": "MgMoTeO6", "space_group": "P2_12_12", "property": "electronic permittivity and Born charges", "method": {"name": "HSE06 perturbation theory, with the ions held, on the structure from r²SCAN+rVV10", "program": "dft", "known_error": "In our tests of HSE06 on 19 crystals without moments, the electronic permittivity was typically 2% from the measured one, and at worst 35% too low."}, "notes": ["Those differ slightly, which adds to the error of any difference between the runs, and can by itself fail a check.", "The indices and the reflectance, at normal incidence, hold well below the gap and above the vibrations, and the polarisability is by Clausius and Mossotti's relation. A single permittivity is a mean over directions, and the single index and the reflectance follow from the mean electronic permittivity. The principal indices are listed lowest first, and the birefringence is their spread.", "Tensors have x along a and y in the plane of a and b, and a Born tensor is that of the atom at its site's listed position, with a row for each direction of the field. An element's sites are numbered in the structure's order.", "The structure's stability wasn't tested in HSE06.", "The values leave out spin–orbit coupling.", "The remaining notes are on the crystal's structure and ground state.", "In a wide-gap oxide of Ti, V, Nb, Ta, Mo or W, the gap in r²SCAN+rVV10 is typically 0 to 15% below the measured edge of absorption, by our tests."], "caution": "Some of these results are doubtful; see the notes after them.", "structure": {"cell": {"a": 5.02, "b": 5.255, "c": 8.816}, "sites": [["Mg", "2a", 0, 0, 0.0317], ["Mo", "2b", 0, 0.5, 0.6889], ["Te", "2b", 0, 0.5, 0.2465], ["O", "4c", 0.1492, 0.2831, 0.5721], ["O", "4c", 0.2233, 0.671, 0.1065], ["O", "4c", 0.2346, 0.1733, 0.2068]], "relaxed_in": "r²SCAN+rVV10", "starting_structure": "a measured one from the Crystallography Open Database"}, "values": {"electronic_permittivity": 4.03, "refractive_index": 2.01, "principal_refractive_indices": [1.834, 2.056, 2.119], "birefringence": 0.285, "reflectance_below_the_gap": 0.112, "electronic_polarisability_Å3_per_formula_unit": 13.9, "electronic_permittivity_tensor": [[4.23, 0, 0], [0, 4.49, 0], [0, 0, 3.36]], "born_charges_e": [{"site": "Mg", "mean": 2.34, "tensor": [[2.2, 0.61, 0], [-0.3, 2.06, 0], [0, 0, 2.76]]}, {"site": "Mo", "mean": 4.97, "tensor": [[5.58, -0.03, 0], [0.99, 5.68, 0], [0, 0, 3.64]]}, {"site": "Te", "mean": 4.68, "tensor": [[5.02, -1.61, 0], [-0.82, 6.17, 0], [0, 0, 2.84]]}, {"site": "O1", "mean": -1.52, "tensor": [[-1.33, 1.04, 0.38], [0.92, -1.87, -0.66], [0.32, -0.53, -1.34]]}, {"site": "O2", "mean": -1.93, "tensor": [[-1.95, -0.16, 0.55], [-0.33, -1.98, 0.36], [0.39, 0.15, -1.86]]}, {"site": "O3", "mean": -2.55, "tensor": [[-3.12, 1.95, -0.66], [2.2, -3.11, 0.39], [-0.83, 0.53, -1.42]]}]}, "ground_state": {"method": "r²SCAN+rVV10", "program": "dft", "energy_above_hull_meV_per_atom": 11, "magnetic_order": "none"}, "notes_on_the_results": {"notes": ["The field's k-mesh was a little too coarse. So HSE06's response is corrected by two thirds of the change that r²SCAN shows from that mesh to a converged one, since HSE06's electronic permittivity changed by about that share in our tests. Uncorrected, the mean electronic permittivity is 4.02.", "Light that passes straight through the layers has indices of 2.056 and 2.119, which differ by 0.064."]}, "run_times": {"this_property": ["HSE06 single point (18 atoms, 18 k-points): 14 s on 16 vCPUs (AMD EPYC).", "HSE06 DFPT permittivity and Born charges with their ground state (18 atoms, 18 k-points): 8.0 min on 16 vCPUs (AMD EPYC).", "r²SCAN DFPT permittivity and Born charges with their ground state (18 atoms, 18 k-points): 35 s on 16 vCPUs (AMD EPYC).", "r²SCAN DFPT permittivity and Born charges with their ground state (18 atoms, 48 k-points, further k-points of its own for the field's response): 19 s on 16 vCPUs (AMD EPYC).", "Together these used 2.4 vCPU-hours."]}}